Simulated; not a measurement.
{"formula": "NiVO4", "space_group": "Imma", "property": "electric field gradients and quadrupole couplings", "method": {"name": "r²SCAN+U (U = 2.4 eV on Ni and 1 eV on V)", "program": "our DFT code", "known_error": "In our tests on 74 crystals, none a known magnet or with a U, 83 quadrupole couplings lay typically 10% from the measured ones, but small ones can be far off, and in four salts with nearly degenerate d orbitals Fe's Mössbauer splittings were mostly 1.6 to 3 times too large."}, "notes": ["The gradients are for atoms at rest. Vzz is the tensor's principal value of largest size. A coupling is the size of eQVzz/h, for the isotope's tabulated quadrupole moment Q (Stone, IAEA, INDC(NDS)-0833, 2021). A site's number counts its element's sites in the structure's order.", "The gradient at Ni is less sure than the known error says. In our repeats of gradients over 0.3 × 10²¹ V/m² that passed our other checks, our DFT code's and VASP's sizes differed by over a quarter at 17 of 48 sites of Ni and 12 of 44 of Ir, against 4% of all others.", "The gradients are those of the magnetic state, whose order, uneven filling of the orbitals or slight distortion can give a site a gradient or an asymmetry that the structure's symmetry forbids. Where it makes a site's atoms differ, the largest is given. An NQR line leaves out the hyperfine field of that order, which would split it.", "The remaining notes are on the crystal's structure and ground state.", "In our tests on oxides, the gap in r²SCAN with a U missed measured ones by 0.5 eV on average, and was about as often too wide as too narrow.", "r²SCAN+U can choose the wrong magnetic order, or give one to a crystal that really has none."], "caution": "Some of these results are doubtful; see the notes after them.", "values": {"sites": {"Ni": {"Vzz_1e21_V_per_m2": -2.53, "asymmetry": 0.91, "isotope": "61Ni", "quadrupole_coupling_size_MHz": 9.92, "highest_NQR_line_MHz": 5.6}, "V": {"Vzz_1e21_V_per_m2": 3.74, "asymmetry": 0.03, "Vzz_axis": "along c", "isotope": "51V", "quadrupole_coupling_size_MHz": 4.7, "highest_NQR_line_MHz": 1.01}, "O1": {"Vzz_1e21_V_per_m2": -11.4, "asymmetry": 0.05, "isotope": "17O", "quadrupole_coupling_size_MHz": 7.07, "highest_NQR_line_MHz": 2.12}, "O2": {"Vzz_1e21_V_per_m2": 2.64, "asymmetry": 0.12, "isotope": "17O", "quadrupole_coupling_size_MHz": 1.63, "highest_NQR_line_MHz": 0.489}}}, "structure": {"cell": {"a": 5.715, "b": 6.108, "c": 6.813}, "sites": [["Ni", "4c", 0.25, 0.25, 0.25], ["V", "4e", 0, 0.25, 0.7084], ["O", "8h", 0, 0.052, 0.2369], ["O", "8i", 0.2365, 0.25, 0.5621]], "relaxed_in": "r²SCAN+U (U = 2.4 eV on Ni and 1 eV on V)", "starting_structure": "a calculated one from the Alexandria database"}, "ground_state": {"method": "r²SCAN+U", "program": "our DFT code", "energy_above_hull_meV_per_atom": 128, "magnetic_order": "antiferromagnetic"}, "notes_on_the_results": {"notes": ["By Löwdin's projections, V's d orbitals hold 3.18 electrons, and dxy + dx²−y² − (dxz + dyz)/2 − dz² is +0.06, with z along the axis of Vzz. These counts move charge from anions to cations, so they compare only between sites with like neighbours, and to about 0.03 electron. A positive imbalance makes Vzz more positive, but uneven p orbitals, which aren't counted, often outweigh it.", "Where the asymmetry is near 1, Vzz's sign and axis say little.", "The remaining notes are on the crystal's structure and ground state.", "The electrons with a U may settle in several states, and this is the lowest that a search found in this cell."]}, "run_times": {"this_property": ["Our DFT code, r²SCAN+U single point with electric field gradients (24 atoms, 192 k-points, spin-polarised): 41 s on 16 vCPUs (AMD EPYC).", "Our DFT code, r²SCAN+U single point (24 atoms, 192 k-points, spin-polarised): 50 s on 16 vCPUs (Intel Xeon).", "Together these used 24 vCPU-minutes."]}}